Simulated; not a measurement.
{"formula": "NaBr", "space_group": "Fm-3m", "property": "the formation energy and the cohesive energy", "method": {"name": "the RPA on formation and cohesion, starting from the crystal as relaxed in r²SCAN+rVV10", "program": "VASP 6.6.1", "as_run": ["VASP calculated the energy by the RPA, with exact exchange, on r²SCAN's orbitals, for the structure that r²SCAN+rVV10 relaxed, and moved no atom."], "by_quantity": ["formation energy, cohesive energy: RPA"], "in_general": "Exact exchange plus correlation in the random-phase approximation (RPA), on r²SCAN's orbitals, for the relaxed crystal, its elements and most free atoms, without vibrations. It takes metals and magnets. In our tests it missed 41 measured formation enthalpies by 0.05 eV per atom on average, and r²SCAN by 0.07. Twelve light insulators' cohesive energies were 0.1 to 0.4 eV per atom below the measurements in Goldzak et al. (2022). VASP gives the exchange and correlation energies. In a second check, our DFT code repeats them for the crystal and most elements, but no free atom. Our own scripts combine and extrapolate runs with several cutoffs, k-meshes, boxes and frozen cores.", "caveats": ["The error is judged from the changes with the k-mesh and from tests against a second program. The cohesive energy's error also has an allowance for the free atoms, which is largest, and partly a guess, for an open d shell. Both errors leave out the RPA's own error.", "The RPA's orbitals, r²SCAN's and not PBEsol's, were chosen here partly because they matched measured energies and volumes slightly better, in tests that may have included this crystal.", "In our tests on seven salts of Na, the RPA's formation energies on r²SCAN's orbitals were lower in VASP than in a second program, by 0.02 to 0.04 eV per atom."]}, "notes": ["VASP calculated the energy by the RPA, with exact exchange, on r²SCAN's orbitals, for the structure that r²SCAN+rVV10 relaxed, and moved no atom.", "The error is judged from the changes with the k-mesh and from tests against a second program. The cohesive energy's error also has an allowance for the free atoms, which is largest, and partly a guess, for an open d shell. Both errors leave out the RPA's own error. Between two forms of one formula the elements cancel, which usually leaves an error of 0.01 to 0.025 eV per atom. The calculations went as far as 125 k-points for NaBr."], "values": {"formation_energy_by_the_RPA_in_eV_per_atom": -1.88, "cohesive_energy_by_the_RPA_in_eV_per_atom": 2.97}, "structure": {"cell": {"a": 5.897}, "sites": [["Na", "4a", 0, 0, 0], ["Br", "4b", 0.5, 0.5, 0.5]], "relaxed_in": "r²SCAN+rVV10", "starting_structure": "a measured one from the Crystallography Open Database"}, "notes_on_the_results": {"notes": ["Formation energy by the RPA: −1.88 ± 0.03 eV per atom, from bcc Na (space group Im-3m) and solid Br₂ (space group Cmce), whose energies were found beforehand. Solid Na and Br are as r²SCAN+rVV10 relaxed them.", "r²SCAN+rVV10 itself gives a formation energy of −1.800 eV per atom.", "Cohesive energy by the RPA: 2.97 ± 0.05 eV per atom, from free atoms, without zero-point motion. For comparison, it gives 1.00 for bcc Na and 1.17 for solid Br₂, in eV per atom.", "r²SCAN+rVV10 itself gives a cohesive energy of 3.11 eV per atom. On the same structure as the RPA, exact exchange alone gives 2.3 eV per atom. All of these leave out spin–orbit coupling, which lowers a free atom of Br, whose shell is open. That alone would make a measured cohesive energy lower, by up to about 0.08 eV per atom."], "on_the_method": {"uncertainty_of_the_calculation": {"formation energy": "0.03 eV per atom", "cohesive energy": "0.05 eV per atom"}}}, "run_times": {"this_calculation": ["Choice of k-meshes: 2 s on 4 vCPUs (AMD EPYC).", "VASP, r²SCAN ground state, 4 runs (2 atoms): from 10 s (4×4×4 k-mesh) to 14 s (3×3×3 k-mesh) on 16 vCPUs, summing to 50 s.", "VASP, RPA@r²SCAN total energy with its ground state (2 atoms, 4×4×4 k-mesh, 460 eV cutoff, all bands, 307 eV response cutoff): 5.8 min on 16 vCPUs (AMD EPYC).", "VASP, RPA@r²SCAN total energy at reduced cutoffs with its ground state, 2 runs (2 atoms, 380 eV cutoff, bands to 220 eV, 150 eV response cutoff): 35 s (4×4×4 k-mesh) and 60 s (5×5×5 k-mesh) on 16 vCPUs.", "Together these used 2.2 vCPU-hours."]}}